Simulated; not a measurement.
{"formula": "BaAgZnGa2", "space_group": "I-4m2", "property": "plasma frequency and Fermi velocity", "method": {"name": "r²SCAN", "program": "The DFT code and BoltzTraP2 26.3.1", "known_error": "In our tests on 28 metals, its plasma frequencies missed the measured ones by 13% in the median and were mostly too high, most of all in the magnets Fe and FeSn, at 1.7 and 2.6 times the measured."}, "notes": ["BoltzTraP2 interpolated the bands from 180 irreducible k-points. The sums over the Fermi surface are at 300 K, without spin–orbit coupling. The plasma frequency is Drude's, unscreened. All electrons are taken to have one mean free path λ, which isn't calculated. Correlations that make electrons heavier are left out."], "values": {"plasma_frequency_eV": 4.77, "rms_fermi_velocity_1e5_m_per_s": 6.17, "resistivity_times_mean_free_path_1e-16_ohm_m2": 15.8, "lowest_plasma_frequency_eV": 4.52, "highest_plasma_frequency_eV": 5.24, "resistivity_times_mean_free_path_along_best_axis_1e-16_ohm_m2": 15.5, "resistivity_times_mean_free_path_along_worst_axis_1e-16_ohm_m2": 15.9}, "structure": {"cell": {"a": 4.67, "c": 10.404}, "sites": [["Ba", "2a", 0, 0, 0], ["Ag", "2c", 0, 0.5, 0.25], ["Zn", "2d", 0, 0.5, 0.75], ["Ga", "4e", 0, 0, 0.3751]], "relaxed_in": "r²SCAN", "starting_structure": "a calculated one from the Alexandria database"}, "ground_state": {"method": "r²SCAN", "program": "dft", "energy_above_hull_meV_per_atom": 39, "magnetic_order": "none"}, "notes_on_the_results": {"notes": ["The plasma frequency is 4.52 eV in the ab plane and 5.24 along c, with a root mean square of 4.77. On their own k-mesh, these sums have 0.52 states per eV and atom at the Fermi level.", "The resistivity times λ is 15.9 × 10⁻¹⁶ Ω m² in the ab plane and 15.5 along c, with a harmonic mean of 15.8."]}, "run_times": {"this_property": ["r²SCAN single point with band energies, 3 runs (5 atoms, 400 k-points): from 17 s (bands at 66 k-points) to 52 s (bands at 320 k-points) on 4 vCPUs (AMD EPYC), summing to 1.8 min.", "BoltzTraP2, band interpolation and Boltzmann transport, 2 runs (5 atoms, 3 bands): 11 s (180 irreducible k-points) and 12 s (66 irreducible k-points) on 4 vCPUs (AMD EPYC).", "Together these used 8.5 vCPU-minutes."]}}